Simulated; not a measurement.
{"formula": "La6SnBi", "space_group": "P4/mmm", "property": "Bader charges", "method": {"name": "r²SCAN, with Bader's analysis of the density", "program": "our DFT code", "known_error": "In our tests on over 100 crystals, our DFT code's and VASP's mean charges of an element differed by 0.01 e in the median, and by about 0.3 e at most, in perchlorates, where our DFT code's match a calculation with all the electrons."}, "notes": ["A Bader charge is not an oxidation state: in a salt it's usually smaller, and in an alloy it also counts how the atoms share the space.", "Our own script averages the atoms' charges, and gives any maximum of the density on a bond between two like atoms of a non-metal or metalloid to those atoms.", "Electrons between the atoms, as in an electride, count as an atom's unless the density has a maximum there.", "The values leave out spin–orbit coupling."], "values": {"mean_charges_e": {"La": 0.59, "Sn": -1.87, "Bi": -1.69}, "mean_basin_volumes_Å3": {"La": 29.1, "Sn": 41.4, "Bi": 42.6}}, "structure": {"cell": {"a": 5.055, "c": 10.117}, "sites": [["La", "1a", 0, 0, 0], ["La", "1b", 0, 0, 0.5], ["La", "4i", 0, 0.5, 0.246], ["Sn", "1c", 0.5, 0.5, 0], ["Bi", "1d", 0.5, 0.5, 0.5]], "relaxed_in": "r²SCAN", "starting_structure": "a calculated one from the Alexandria database"}, "ground_state": {"method": "r²SCAN", "program": "our DFT code", "energy_above_hull_meV_per_atom": 40, "magnetic_order": "none"}, "run_times": {"this_property": ["Our DFT code, r²SCAN single point with Bader charges (8 atoms, 384 k-points): 23 s on 4 vCPUs (AMD EPYC)."]}}